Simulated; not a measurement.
{"material": "monolayer SnSe on 1T-TaS₂", "family": "contacts to monolayer semiconductors", "design": {"channel": "SnSe", "contact": "1T-TaS2", "face": null}, "system": "monolayer SnSe on 1T-TaS₂", "channel": "SnSe", "contact": "1T-TaS₂", "contact_structure": "1T", "contact_face": "(0001)", "method": "One unstrained sheet on a slab of the contact, relaxed in r²SCAN+rVV10 by our DFT code, with 0.1 eV of Gaussian smearing, from a structure that the learned potential PET-MAD had chosen and relaxed. The Fermi level and the electrostatic potential are from r²SCAN+rVV10 single points in our DFT code. The work of separation is from r²SCAN+rVV10 single points on the whole and its two parts, in our DFT code. The free sheet's HSE06 band edges, from our DFT code, with corrections for spin–orbit coupling and the k-mesh from r²SCAN+rVV10 in VASP 6.6.1 (our patched build), are placed by the electrostatic potential at the sheet's innermost atoms. The values are the cells' weighted mean. The contact's top face has distorted and its underside hasn't, so the change in the vacuum level is counted from that top face, with the sheet removed and the contact's atoms left in place. That face's work function is from a single point on each bare slab, in r²SCAN+rVV10 in our DFT code, and wasn't checked against experiment.", "check_against_measurements": {"summary": "Against published spectra of 18 monolayers on clean conductors (such as those of Bruix et al.), hole barriers were 0.20 eV off (root mean square, and 0.64 at worst), and the change from one channel to another 0.13 eV off, while three monolayer transistors' electron barriers (Xing et al. and Liu et al.) were 0.16 to 0.63 eV under the calculated ones. The change from one contact to another is much less sure: in those spectra it was 0.23 eV off, no better than predicting no change (0.20), and in devices, mostly of thicker flakes that were calculated as one sheet, it was 0.34 eV off against 0.42, a gain that rests on one laboratory's series, with only 5 of 14 large calculated changes measured at half their size or more. One more measured contact gave no result, as its relaxation didn't settle. A later comparison, with one spectrum each of MoSSe, WSSe, PtTe₂, phosphorene, arsenene and PbI₂ (such as that of Sakano et al.), was worse: their hole barriers were 0.38 eV off (0.73 for phosphorene), and a change of channel 0.41 eV, against 0.73 for predicting none. Beyond those, only the dichalcogenides of Mo and W, PtSe₂, InSe and GaSe were compared. The other properties, the metallic compounds and most of the other contacts weren't.", "properties": {"electron barrier": {"bar": "missed, with an error of 0.23 eV in a change of contact in spectra, against 0.20 for predicting no change, though it met the bar in devices and, over all the spectra, for a change of channel", "least_change_taken_as_resolved": "0.45 eV"}, "hole barrier": {"bar": "missed, with an error of 0.23 eV in a change of contact in spectra, against 0.20 for predicting no change, though it met the bar in devices and, over all the spectra, for a change of channel", "least_change_taken_as_resolved": "0.45 eV"}}, "failed": {"a barrier's change between two contacts, against spectra": "an error in a change of 0.23 eV, against a bar of 0.40 and 0.20 for predicting no change, though it beat that against devices"}}, "limits": "This is an ideal, clean and static contact to an undoped sheet, unlike a metal that is evaporated straight onto one. The free sheet's edges are moved rigidly, which leaves out the contact's screening of the gap and the mixing of their states. Barriers read from transistors can be far lower. Only pure Fe, Co and Ni have spin, and no charge density wave is looked for, though a contact's free top layer can relax into one. The sheet can shift one thin slab's work function by up to about 0.3 eV.", "definitions": "The electron barrier is the sheet's conduction edge less the Fermi level, and the hole barrier the Fermi level less its valence edge. The spacing is between the two facing planes of atoms. Each element of the sheet's lower face counts as a plane of its own, and the spacing is to the mean height of whichever lies lower. The work of separation parts the two without letting either relax.", "free_sheet": {"structure": "puckered", "lattice_A": [4.163, 4.5], "ionisation_energy_eV": 4.752, "electron_affinity_eV": 3.206}, "values": {"electron_barrier_eV": 1.453, "hole_barrier_eV": 0.092, "work_function_of_slab_underside_eV": 5.192, "work_function_of_bare_top_face_eV": 5.29, "vacuum_level_change_on_adding_sheet_eV": -0.546, "rigid_work_of_separation_J_per_m2": 0.354, "spacing_between_outer_planes_A": 3.159}, "cells": [{"contact_thickness": "2 layers", "contact_strains": [0.0196, -0.0141], "area_A2": 187.35, "weight": 1, "values": {"electron_barrier_eV": 1.453, "hole_barrier_eV": 0.092, "work_function_of_slab_underside_eV": 5.192, "work_function_of_bare_top_face_eV": 5.29, "vacuum_level_change_on_adding_sheet_eV": -0.546, "rigid_work_of_separation_J_per_m2": 0.354, "spacing_between_outer_planes_A": 3.159}, "largest_force_eV_per_A": 0.036, "structure_from_learned_potential": {"cell_A": [[-8.326, 9.0, 0.0], [-12.489, -9.0, 0.0], [0.0, 0.0, 29.409]], "symbols": ["Sn", "Sn", "Se", "Se", "Sn", "Sn", "Se", "Se", "Sn", "Sn", "Se", "Se", "Sn", "Sn", "Se", "Se", "Sn", "Sn", "Se", "Se", "Sn", "Sn", "Se", "Se", "Sn", "Sn", "Se", "Se", "Sn", "Sn", "Se", "Se", "Sn", "Sn", "Se", "Se", "Sn", "Sn", "Se", "Se", "S", "S", "S", "S", "S", "S", "S", "S", "S", "S", "S", "S", "S", "S", "S", "S", "S", "S", "S", "Ta", "Ta", "Ta", "Ta", "Ta", "Ta", "Ta", "Ta", "Ta", "Ta", "Ta", "Ta", "Ta", "Ta", "Ta", "Ta", "Ta", "Ta", "Ta", "S", "S", "S", "S", "S", "S", "S", "S", "S", "S", "S", "S", "S", "S", "S", "S", "S", "S", "S", "S", "S", "S", "S", "S", "S", "S", "S", "S", "S", "S", "S", "S", "S", "S", "S", "S", "S", "S", "Ta", "Ta", "Ta", "Ta", "Ta", "Ta", "Ta", "Ta", "Ta", "Ta", "Ta", "Ta", "Ta", "Ta", "Ta", "Ta", "Ta", "Ta", "Ta", "S", "S", "S", "S", "S", "S", "S", "S", "S", "S", "S", "S", "S", "S", "S", "S", "S", "S", "S"], "positions_A": [[-32.595, -3.457, 19.506], [-30.527, -1.162, 22.376], [-32.603, -3.063, 22.201], [-30.555, -0.819, 19.693], [-28.422, -7.943, 19.442], [-26.365, -5.65, 22.406], [-28.428, -7.555, 22.15], [-26.35, -5.312, 19.722], [-28.44, -3.442, 19.465], [-26.361, -1.177, 22.392], [-28.451, -3.049, 22.17], [-26.369, -0.85, 19.713], [-28.442, 1.046, 19.428], [-26.365, 3.325, 22.374], [-28.443, 1.448, 22.127], [-26.342, 3.656, 19.694], [-24.291, -7.92, 19.55], [-22.183, -5.643, 22.357], [-24.275, -7.53, 22.251], [-22.196, -5.323, 19.67], [-24.275, -3.436, 19.449], [-22.19, -1.165, 22.356], [-24.269, -3.052, 22.167], [-22.184, -0.826, 19.671], [-24.291, 1.044, 19.502], [-22.198, 3.326, 22.374], [-24.276, 1.436, 22.203], [-22.216, 3.671, 19.693], [-20.109, -3.443, 19.451], [-18.033, -1.152, 22.345], [-20.101, -3.048, 22.155], [-18.02, -0.817, 19.659], [-20.102, 1.062, 19.435], [-18.032, 3.313, 22.387], [-20.117, 1.443, 22.147], [-18.024, 3.657, 19.711], [-15.946, -3.438, 19.491], [-13.874, -1.174, 22.409], [-15.954, -3.05, 22.202], [-13.855, -0.836, 19.728], [-8.496, 5.736, 16.089], [-5.637, 3.799, 16.208], [-2.842, 1.953, 16.297], [0.054, 0.069, 16.144], [-11.609, 4.288, 16.339], [-8.713, 2.376, 16.101], [-5.83, 0.497, 16.322], [-3.05, -1.376, 16.327], [-14.63, 2.926, 16.35], [-11.824, 0.938, 16.196], [-8.874, -0.957, 16.207], [-6.041, -2.787, 16.376], [-17.669, 1.5, 16.202], [-14.857, -0.409, 16.208], [-11.984, -2.388, 16.184], [-9.094, -4.214, 16.272], [-17.885, -1.851, 16.129], [-15.07, -3.759, 16.307], [-12.247, -5.66, 16.221], [-9.833, 4.154, 14.763], [-6.561, 2.088, 14.686], [-3.901, 0.341, 14.732], [-9.595, 7.585, 14.753], [-12.804, 2.814, 14.743], [-9.914, 0.648, 14.773], [-6.744, -1.146, 14.736], [-4.182, -2.971, 14.759], [-15.611, 1.473, 14.711], [-12.971, -0.76, 14.717], [-9.994, -2.586, 14.703], [-7.036, -4.308, 14.761], [-18.705, -0.019, 14.645], [-15.767, -2.108, 14.7], [-13.234, -3.973, 14.686], [-10.314, -5.647, 14.744], [-6.354, 5.47, 14.651], [-3.599, 3.673, 14.7], [-13.542, -7.146, 14.72], [-7.654, 3.934, 13.323], [-4.747, 2.072, 13.15], [-1.963, 0.21, 13.141], [-7.431, 7.309, 13.329], [-10.739, 2.508, 13.279], [-7.85, 0.605, 13.29], [-4.951, -1.257, 13.157], [-10.494, 5.887, 13.224], [-13.754, 1.116, 13.229], [-10.949, -0.819, 13.198], [-8.024, -2.644, 13.239], [-13.538, 4.465, 13.149], [-16.781, -0.245, 13.249], [-13.979, -2.227, 13.082], [-11.182, -4.071, 13.164], [-8.301, -5.904, 13.272], [-17.007, -3.592, 13.138], [-14.238, -5.515, 13.085], [-11.397, -7.341, 13.263], [-8.545, 5.684, 10.021], [-5.697, 3.79, 10.021], [-2.848, 1.895, 10.021], [0.0, 0.0, 10.021], [-11.613, 4.263, 10.021], [-8.764, 2.369, 10.021], [-5.916, 0.474, 10.021], [-3.068, -1.421, 10.021], [-14.68, 2.842, 10.021], [-11.832, 0.947, 10.021], [-8.984, -0.947, 10.021], [-6.135, -2.842, 10.021], [-17.748, 1.421, 10.021], [-14.9, -0.474, 10.021], [-12.051, -2.369, 10.021], [-9.203, -4.263, 10.021], [-17.967, -1.895, 10.021], [-15.119, -3.79, 10.021], [-12.27, -5.684, 10.021], [-9.641, 4.106, 8.514], [-6.792, 2.211, 8.514], [-3.944, 0.316, 8.514], [-9.422, 7.422, 8.514], [-12.708, 2.684, 8.514], [-9.86, 0.79, 8.514], [-7.012, -1.105, 8.514], [-4.163, -3.0, 8.514], [-15.776, 1.263, 8.514], [-12.928, -0.632, 8.514], [-10.079, -2.526, 8.514], [-7.231, -4.421, 8.514], [-18.844, -0.158, 8.514], [-15.995, -2.053, 8.514], [-13.147, -3.948, 8.514], [-10.298, -5.842, 8.514], [-6.573, 5.527, 8.514], [-3.725, 3.632, 8.514], [-13.366, -7.264, 8.514], [-7.669, 3.948, 7.0], [-4.82, 2.053, 7.0], [-1.972, 0.158, 7.0], [-7.45, 7.264, 7.0], [-10.736, 2.526, 7.0], [-7.888, 0.632, 7.0], [-5.04, -1.263, 7.0], [-10.517, 5.842, 7.0], [-13.804, 1.105, 7.0], [-10.956, -0.79, 7.0], [-8.107, -2.684, 7.0], [-13.585, 4.421, 7.0], [-16.872, -0.316, 7.0], [-14.023, -2.211, 7.0], [-11.175, -4.106, 7.0], [-8.326, -6.0, 7.0], [-17.091, -3.632, 7.0], [-14.242, -5.527, 7.0], [-11.394, -7.422, 7.0]]}, "structure_after_dft": {"cell_A": [[-8.326, 9.0, 0.0], [-12.489, -9.0, 0.0], [0.0, 0.0, 29.409]], "symbols": ["Sn", "Sn", "Se", "Se", "Sn", "Sn", "Se", "Se", "Sn", "Sn", "Se", "Se", "Sn", "Sn", "Se", "Se", "Sn", "Sn", "Se", "Se", "Sn", "Sn", "Se", "Se", "Sn", "Sn", "Se", "Se", "Sn", "Sn", "Se", "Se", "Sn", "Sn", "Se", "Se", "Sn", "Sn", "Se", "Se", "S", "S", "S", "S", "S", "S", "S", "S", "S", "S", "S", "S", "S", "S", "S", "S", "S", "S", "S", "Ta", "Ta", "Ta", "Ta", "Ta", "Ta", "Ta", "Ta", "Ta", "Ta", "Ta", "Ta", "Ta", "Ta", "Ta", "Ta", "Ta", "Ta", "Ta", "S", "S", "S", "S", "S", "S", "S", "S", "S", "S", "S", "S", "S", "S", "S", "S", "S", "S", "S", "S", "S", "S", "S", "S", "S", "S", "S", "S", "S", "S", "S", "S", "S", "S", "S", "S", "S", "S", "Ta", "Ta", "Ta", "Ta", "Ta", "Ta", "Ta", "Ta", "Ta", "Ta", "Ta", "Ta", "Ta", "Ta", "Ta", "Ta", "Ta", "Ta", "Ta", "S", "S", "S", "S", "S", "S", "S", "S", "S", "S", "S", "S", "S", "S", "S", "S", "S", "S", "S"], "positions_A": [[-32.624, -3.48, 19.347], [-30.561, -1.192, 22.238], [-32.625, -3.096, 22.035], [-30.588, -0.823, 19.559], [-28.42, -7.923, 19.307], [-26.37, -5.646, 22.263], [-28.419, -7.557, 22.0], [-26.358, -5.273, 19.587], [-28.466, -3.425, 19.334], [-26.387, -1.198, 22.25], [-28.486, -3.061, 22.03], [-26.401, -0.863, 19.576], [-28.476, 1.036, 19.291], [-26.4, 3.289, 22.266], [-28.478, 1.427, 21.98], [-26.373, 3.654, 19.598], [-24.305, -7.901, 19.414], [-22.195, -5.644, 22.202], [-24.286, -7.518, 22.104], [-22.195, -5.295, 19.518], [-24.284, -3.398, 19.312], [-22.191, -1.156, 22.209], [-24.273, -3.041, 22.012], [-22.194, -0.806, 19.528], [-24.328, 1.034, 19.372], [-22.224, 3.317, 22.195], [-24.305, 1.419, 22.057], [-22.261, 3.668, 19.513], [-20.111, -3.421, 19.328], [-18.045, -1.141, 22.225], [-20.106, -3.034, 22.018], [-18.031, -0.779, 19.543], [-20.117, 1.096, 19.28], [-18.036, 3.301, 22.229], [-20.14, 1.45, 21.985], [-18.036, 3.643, 19.556], [-16.005, -3.42, 19.374], [-13.877, -1.188, 22.235], [-15.974, -3.044, 22.063], [-13.848, -0.841, 19.558], [-8.496, 5.715, 16.035], [-5.623, 3.812, 16.148], [-2.822, 1.938, 16.245], [0.067, 0.055, 16.078], [-11.605, 4.279, 16.22], [-8.704, 2.37, 16.055], [-5.833, 0.492, 16.246], [-3.054, -1.384, 16.259], [-14.618, 2.894, 16.271], [-11.83, 0.936, 16.118], [-8.892, -0.939, 16.143], [-6.034, -2.815, 16.328], [-17.655, 1.511, 16.173], [-14.871, -0.431, 16.161], [-12.012, -2.364, 16.13], [-9.098, -4.202, 16.185], [-17.881, -1.857, 16.14], [-15.085, -3.765, 16.241], [-12.23, -5.637, 16.179], [-9.784, 4.09, 14.68], [-6.567, 2.12, 14.628], [-3.882, 0.364, 14.673], [-9.574, 7.533, 14.692], [-12.791, 2.74, 14.651], [-9.921, 0.68, 14.672], [-6.772, -1.175, 14.68], [-4.192, -2.936, 14.679], [-15.608, 1.417, 14.642], [-12.996, -0.736, 14.627], [-10.036, -2.54, 14.651], [-7.014, -4.319, 14.684], [-18.628, -0.051, 14.638], [-15.812, -2.095, 14.64], [-13.258, -3.949, 14.639], [-10.293, -5.674, 14.676], [-6.373, 5.534, 14.603], [-3.585, 3.634, 14.646], [-13.486, -7.144, 14.67], [-7.642, 3.94, 13.258], [-4.732, 2.069, 13.09], [-1.942, 0.206, 13.104], [-7.416, 7.309, 13.268], [-10.733, 2.506, 13.152], [-7.838, 0.607, 13.227], [-4.956, -1.234, 13.104], [-10.499, 5.866, 13.158], [-13.751, 1.114, 13.109], [-10.961, -0.816, 13.11], [-8.044, -2.654, 13.18], [-13.518, 4.463, 13.093], [-16.773, -0.267, 13.158], [-13.998, -2.226, 13.014], [-11.187, -4.074, 13.127], [-8.286, -5.917, 13.206], [-17.012, -3.626, 13.088], [-14.222, -5.509, 13.029], [-11.373, -7.373, 13.23], [-8.545, 5.684, 10.201], [-5.697, 3.79, 10.201], [-2.848, 1.895, 10.201], [0.0, 0.0, 10.201], [-11.613, 4.263, 10.201], [-8.764, 2.369, 10.201], [-5.916, 0.474, 10.201], [-3.068, -1.421, 10.201], [-14.68, 2.842, 10.201], [-11.832, 0.947, 10.201], [-8.984, -0.947, 10.201], [-6.135, -2.842, 10.201], [-17.748, 1.421, 10.201], [-14.9, -0.474, 10.201], [-12.051, -2.369, 10.201], [-9.203, -4.263, 10.201], [-17.967, -1.895, 10.201], [-15.119, -3.79, 10.201], [-12.27, -5.684, 10.201], [-9.641, 4.106, 8.688], [-6.792, 2.211, 8.688], [-3.944, 0.316, 8.688], [-9.422, 7.422, 8.688], [-12.708, 2.684, 8.688], [-9.86, 0.79, 8.688], [-7.012, -1.105, 8.688], [-4.163, -3.0, 8.688], [-15.776, 1.263, 8.688], [-12.928, -0.632, 8.688], [-10.079, -2.526, 8.688], [-7.231, -4.421, 8.688], [-18.844, -0.158, 8.688], [-15.995, -2.053, 8.688], [-13.147, -3.948, 8.688], [-10.298, -5.842, 8.688], [-6.573, 5.527, 8.688], [-3.725, 3.632, 8.688], [-13.366, -7.264, 8.688], [-7.669, 3.948, 7.17], [-4.82, 2.053, 7.17], [-1.972, 0.158, 7.17], [-7.45, 7.264, 7.17], [-10.736, 2.526, 7.17], [-7.888, 0.632, 7.17], [-5.04, -1.263, 7.17], [-10.517, 5.842, 7.17], [-13.804, 1.105, 7.17], [-10.956, -0.79, 7.17], [-8.107, -2.684, 7.17], [-13.585, 4.421, 7.17], [-16.872, -0.316, 7.17], [-14.023, -2.211, 7.17], [-11.175, -4.106, 7.17], [-8.326, -6.0, 7.17], [-17.091, -3.632, 7.17], [-14.242, -5.527, 7.17], [-11.394, -7.422, 7.17]]}}], "notes_on_the_results": {"notes": ["the contact's top layer has distorted, by up to 0.22 Å, as in a charge density wave that fits this cell or by the sheet's pull, while the slab's bottom was held flat, so the barriers include any change that this makes in the contact", "in the slab's own method the sheet's valence edge lies at +0.00 eV from the Fermi level, so with 0.1 eV of smearing holes enter that band and hold the Fermi level there; the hole barrier uses HSE06's edge with its spin–orbit shift, which lies at −0.10 eV from that one"]}, "run_times": ["starting structure from the learned potential PET-MAD (154 atoms): 121 s on 16 vCPUs (AMD EPYC).", "r²SCAN+rVV10 relaxation in our DFT code (154 atoms): 1,817 s on 60 vCPUs (AMD EPYC).", "r²SCAN+rVV10 single point in our DFT code (154 atoms): 255 s on 60 vCPUs (AMD EPYC).", "r²SCAN+rVV10 single points on the whole and its two parts in our DFT code (154 atoms): 289 s on 60 vCPUs (AMD EPYC).", "single point in r²SCAN+rVV10, in our DFT code (114 atoms): 185 s on 32 vCPUs (Intel Xeon)."]}